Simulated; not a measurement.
{"formula": "CsCdBr3", "space_group": "P6_3/mmc", "property": "point defect", "of": {"defect": "Cd vacancy"}, "method": {"name": "HSE06 supercell at one k-point, with the atoms held where r²SCAN+rVV10 left them after a search in PBEsol, and corrected for its size", "program": "VASP 6.6.1, with our DFT code for the band gap and the permittivities, and pydefect 0.10.1 for the correction", "known_error": "This sort of defect wasn't checked systematically, but donors' levels deeper than 0.1 eV were 0.3 eV from measured ones on average, and anion vacancies' 0.5 eV; it binds localised holes less deeply than our study in r²SCAN, by up to 2 eV in the widest gaps."}, "notes": ["Charges from +2 to −2 were calculated, in a supercell of 50 atoms whose images lie 10.1 Å apart. There, at one mean-value k-point, away from Γ, VASP relaxed 31 defect structures with PBEsol, and then, with r²SCAN+rVV10, the best at each charge that the defect held. A relaxation stops, often at its first step in the second functional, once it is predicted to gain under 4 meV more in the first or 8 meV in the second, and that gain is counted. One that runs out of steps may have up to 50 meV left. The size correction (after Kumagai and Oba) uses a static permittivity of 6.8 to 10.9 by axis.", "At a charge of 0 or above, the vacancy's holes can bond the anions around it in many ways. So further starting structures brought those anions together, or moved one towards the empty site. The most promising new structures, if any, were also relaxed in r²SCAN+rVV10, and count where it finds them clearly lower. A still lower one isn't ruled out.", "Only the nearest neighbours are listed, so longer bonds may be left out.", "The remaining notes are on the crystal's structure and ground state.", "The gap of a halide in r²SCAN+rVV10 is typically 25 to 35% too narrow, by our tests."], "caution": "Some of these results are doubtful; see the notes after them.", "structure": {"cell": {"a": 7.637, "c": 6.656}, "sites": [["Cs", "2c", "1/3", "2/3", 0.25], ["Cd", "2a", 0, 0, 0], ["Br", "6h", 0.8321, 0.6642, 0.25]], "relaxed_in": "r²SCAN+rVV10", "starting_structure": "a measured one from the Crystallography Open Database"}, "values": {"host_band_gap_eV": 4.12, "stable_charges": null, "transition_levels": [{"charges": "+2/0", "above_valence_band_eV": null, "below_conduction_band_eV": null}, {"charges": "0/-2", "above_valence_band_eV": 1.24, "below_conduction_band_eV": 2.88}]}, "ground_state": {"method": "r²SCAN+rVV10", "program": "our DFT code", "energy_above_hull_meV_per_atom": 0, "magnetic_order": "none"}, "notes_on_the_results": {"notes": ["VASP then ran HSE06 on four of the defect's structures and on the perfect cell, with the atoms held. Those are the states that were stable in r²SCAN or might become so, and the hybrid hasn't tested any other charge. The valence-band top is the perfect cell's highest level, moved by r²SCAN's step from its k-point to the true top, and the gap of 4.1 eV is HSE06's by our DFT code.", "As the Fermi level rises through the gap, the defect's charge seems to go from +2 to 0, then −2. (+2/0) isn't settled: at a charge of +1, no state was found that holds its electron, but with a calculated band mass of 0.34 free-electron masses that would be bound too tightly for a hydrogen-like model. Whatever that state's energy, the charges +2 and 0 cross 0.47 eV above the valence-band top and 3.65 eV below the conduction-band bottom. The charge of 0 may not be stable at all, since the state at a charge of +1 may lie lower. (0/−2) lies 1.24 eV above the valence-band top and 2.88 eV below the conduction-band bottom. It takes more than one electron at once, but there the charge −1 lies 0.06 eV higher, so near that a negative U isn't shown.", "Counting from the valence-band top, the study from r²SCAN+rVV10's energies, in the same gap, has (+2/−1) unsettled at 0.44 eV; (−1/−2) at 1.87 eV. That study's energy at a charge of −1 isn't plain r²SCAN's, whose self-interaction tends to spread a carrier. The trapped hole's energy is taken from its orbital, as calculated in the same structure without that carrier.", "At a charge of −2, its 6 nearest Br (at first 2.78 Å away) move about 0.15 Å outwards, and its 2 nearest Cd (at first 3.33 Å away) move about 0.35 Å inwards. At a charge of 0, one Br atom nearby moves 2.1 Å towards the site, and then has 1 Br at 2.64 Å and 1 Cd at 2.68 Å, and 3 atoms have between them formed 2 Br–Br bonds of 2.54 to 2.64 Å. At a charge of +2, one Br atom nearby moves 2.1 Å towards the site, and then has 4 Br at 2.52 to 3.05 Å, while 2 other Br atoms move 1.4 to 1.5 Å, and 5 atoms have between them formed 4 Br–Br bonds of 2.52 to 2.81 Å.", "With self-interaction taken out, the study in r²SCAN traps a hole 1.87 eV from the valence-band top, at a charge of −1. Methods can differ by half an eV or more on such a carrier, even on one structure.", "HSE06 often makes so wide a gap too narrow, by a few tenths of an eV or, in the widest, by over 2 eV, so levels may lie further from one edge or both than is given, and one just inside the true gap may be missed.", "The remaining notes are on the crystal's structure and ground state.", "The crystal's relaxation began in space group P6_3mc with 10 atoms in the primitive cell, and ended within 0.03 Å of the higher symmetry of space group P6_3/mmc."]}, "run_times": {"this_property": ["Our DFT code, r²SCAN single point, 2 runs (10 atoms): 8 s (36 k-points) and 14 s (150 k-points) on 4 vCPUs (AMD EPYC).", "Our DFT code, r²SCAN single point with band energies, 2 runs (10 atoms, 36 k-points): 10 s (bands at 8 k-points) and 17 s (bands at 40 k-points) on 4 vCPUs (AMD EPYC).", "Our DFT code, HSE06 single point with band energies (10 atoms, 3×3×3 k-mesh, bands at 1 k-point): 64 s on 16 vCPUs (Intel Xeon).", "Our DFT code, r²SCAN single point with band energies (10 atoms, 80 k-points, bands at 4 k-points): 14 s on 4 vCPUs (Intel Xeon 6975P-C).", "Our DFT code, r²SCAN DFPT Γ-point phonons, permittivity and Born charges with their ground state (10 atoms, 36 k-points, further k-points of its own for the field's response): 2.8 min on 4 vCPUs (Intel Xeon Platinum 8175M).", "pydefect, finite-size charge corrections, 38 runs: 2 to 4 s each on 4 vCPUs (AMD EPYC), summing to 90 s.", "Its runs, timed or not, include those on the perfect crystal, and the semilocal search for the defect's structures."]}}